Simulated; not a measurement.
{"formula": "AgAu5Bi", "space_group": "P4/mmm", "property": "electric field gradients and quadrupole couplings", "method": {"name": "r²SCAN", "program": "dft", "known_error": "These runs use's own PAW data, which differ from the ground state's."}, "notes": ["Spin–orbit coupling is left out, which can move the gradients at and beside Au and Bi. In our tests it moved some heavy elements' by next to nothing, and Bi's in Bi₂Se₃ by over half."], "caution": "Some of these results are doubtful; see the notes after them.", "structure": {"cell": {"a": 4.05, "c": 8.694}, "sites": [["Ag", "1a", 0, 0, 0], ["Au", "1c", 0.5, 0.5, 0], ["Au", "4i", 0, 0.5, 0.2437], ["Bi", "1d", 0.5, 0.5, 0.5]], "relaxed_in": "r²SCAN", "starting_structure": "a calculated one from the Alexandria database"}, "values": {"sites": {"Ag": {"Vzz_1e21_V_per_m2": -0.04}, "Au1": {"Vzz_1e21_V_per_m2": -2.29, "asymmetry": 0.0, "isotope": "197Au", "quadrupole_coupling_size_MHz": 30.4, "highest_NQR_line_MHz": 15.2}, "Au2": {"Vzz_1e21_V_per_m2": 5.81, "asymmetry": 0.17, "isotope": "197Au", "quadrupole_coupling_size_MHz": 76.9, "highest_NQR_line_MHz": 38.6}, "Bi": {"Vzz_1e21_V_per_m2": 5.69, "asymmetry": 0.0, "Vzz_axis": "along c", "isotope": "209Bi", "quadrupole_coupling_size_MHz": 58.1, "highest_NQR_line_MHz": 9.68}}}, "ground_state": {"method": "r²SCAN", "program": "dft", "energy_above_hull_meV_per_atom": 63, "magnetic_order": "none"}, "notes_on_the_results": {"notes": ["The gradients are for atoms at rest. Vzz is the tensor's principal value of largest size. A coupling is the size of eQVzz/h, for the isotope's tabulated quadrupole moment Q (Stone, IAEA, INDC(NDS)-0833, 2021, and for Bi arXiv:2503.19488). A site's number counts its element's sites in the structure's order.", "At Bi, a coarser mesh of k-points changes the gradient by 11%.", "By Löwdin's projections in the DFT code, Bi's p orbital along the axis of Vzz holds 1.11 electrons, and the two across it 1.09 each on average. These counts move charge from anions to cations, so they compare only between sites with like neighbours, and to about 0.03 electron. In our tests an imbalance of under 0.2 electron followed the gradient poorly.", "The gradient at Au1 and Au2 is less sure than the known error says. Those of linear gold(I) were 11 to 38% too small, and those of square-planar gold(III) up to 1.9 mm/s off, most of all where the measured one is near zero.", "At Ag, Au1 and Au2, a coarser mesh of k-points may change the gradient by up to a quarter, or by 0.04 × 10²¹ V/m² where it is small.", "At Ag the asymmetry comes out as 0.00. Only Vzz is given as a value, and it shows only that the gradient is near zero, since in a metal so small a one may be mostly the k-mesh's noise."]}, "run_times": {"this_property": ["r²SCAN single point with electric field gradients (7 atoms, 2,700 k-points): 62 s on 4 vCPUs (Intel Xeon).", "r²SCAN single point with electric field gradients on a coarser k-mesh as a check (7 atoms, 1,210 k-points): 17 s on 4 vCPUs (Intel Xeon).", "r²SCAN single point (7 atoms, 576 k-points): 25 s on 4 vCPUs (Intel Xeon).", "Together these used 6.9 vCPU-minutes."]}}